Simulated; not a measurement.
{"formula": "Sr2Pd3Sn", "space_group": "R-3m", "property": "Mössbauer parameters", "of": {"nucleus": "119Sn"}, "method": {"name": "r²SCAN", "program": "dft", "known_error": "In our tests its isomer shifts missed 27 measured ones by 0.12 mm/s on average, and its splittings were typically a quarter off, and too large for tin(II)."}, "notes": ["The parameters are for atoms at rest. Velocities are for the γ ray of 23.87 keV. The splitting has the sign of eQVzz, for the excited level's tabulated quadrupole moment Q of −132 mb (Stone, IAEA, INDC(NDS)-0833, 2021).", "The isomer shift is against CaSnO₃ or SnO₂, from the density at the nucleus by a straight line that is fitted to the measured shifts of 27 sites. How well it ranks similar crystals hasn't been tested.", "Spin–orbit coupling is left out, which can move the gradients at and beside Sn. In our tests it moved some heavy elements' by next to nothing, and Bi's in Bi₂Se₃ by over half."], "structure": {"cell": {"a": 5.904, "c": 13.121}, "sites": [["Sr", "6c", 0, 0, 0.3727], ["Pd", "9d", 0.5, 0, 0.5], ["Sn", "3a", 0, 0, 0]], "relaxed_in": "r²SCAN", "starting_structure": "a calculated one from the Alexandria database"}, "values": {"sites": {"Sn": {"isomer_shift_mm_per_s": 1.57, "quadrupole_splitting_mm_per_s": -0.3, "Vzz_1e21_V_per_m2": 3.64, "asymmetry": 0, "Vzz_axis": "along c"}}}, "ground_state": {"method": "r²SCAN", "program": "dft", "energy_above_hull_meV_per_atom": 16, "magnetic_order": "none"}, "notes_on_the_results": {"notes": ["By Löwdin's projections, Sn's valence shell holds 1.24 s and 3.00 p electrons, of which the p orbital along the axis of Vzz holds 0.95 electrons, and the two across it 1.03 each on average. These counts move charge from anions to cations, so they compare only between sites with like neighbours, and to about 0.03 electron. In our tests an imbalance of under 0.2 electron followed the gradient poorly. In a few test crystals an s electron was worth about +3.6 mm/s of shift, and a p electron −0.4."]}, "run_times": {"this_property": ["r²SCAN single point with electric field gradients (6 atoms, 15×15×15 k-mesh): 22 s on 16 vCPUs (AMD EPYC).", "r²SCAN single point with electric field gradients (6 atoms, 12×12×12 k-mesh): 25 s on 4 vCPUs (AMD EPYC).", "r²SCAN single point (6 atoms, 9×9×9 k-mesh): 14 s on 4 vCPUs (AMD EPYC).", "Together these used 8.5 vCPU-minutes."]}}